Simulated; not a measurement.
{"formula": "CsGdSiS4", "space_group": "P2_12_12_1", "property": "shifts of the vibrations at Γ with pressure", "method": {"name": "harmonic modes at Γ, from force constants by displacements in r²SCAN+rVV10, in cells with 2% less and more volume, with the shape and atoms relaxed, in the same magnetic order", "program": "The DFT code, with our own scripts for the modes and their slopes", "known_error": "We haven't tested a magnet's slopes against measurement, but in 14 insulators without moments, half of 62 measured slopes, all under 10 cm⁻¹ per GPa, were met within 0.4."}, "notes": ["A Grüneisen parameter is −d ln ν/d ln V, and a slope is that times the frequency over the bulk modulus, both at zero pressure and 0 K.", "Under 50 cm⁻¹ neither a Grüneisen parameter nor a slope counts as a value, since a small error in the forces can change them much.", "In our tests, two codes' Grüneisen parameters differed by up to 0.15 for lines above 170 cm⁻¹, and mostly by up to 0.4 for those from 90 to 150, and none under 90 was compared. For a line near 90 cm⁻¹ that pressure softens fast, they were −5.9 and −4.4.", "Polar modes are taken at their transverse frequencies.", "The remaining notes are on the crystal's structure and ground state.", "The gap in r²SCAN+rVV10 is typically 20 to 30% too narrow, by our tests.", "r²SCAN+rVV10 can choose the wrong magnetic order, or give one to a crystal that really has none."], "caution": "The crystal's structure or ground state is in some doubt; see the notes after the results.", "values": {"highest_mode_slope_cm-1_per_GPa": 8.5, "highest_mode_gruneisen_parameter": 0.4, "least_gruneisen_parameter_of_modes_from_50_cm-1": 0.18, "modes": [{"frequency_cm-1": 20, "symmetry": "B1", "allowed_in": "Raman and infrared", "gruneisen_parameter": null, "slope_cm-1_per_GPa": null, "kinetic_energy_and_motion": "Gd 52%, S 39%"}, {"frequency_cm-1": 25, "symmetry": "A", "allowed_in": "Raman", "gruneisen_parameter": null, "slope_cm-1_per_GPa": null, "kinetic_energy_and_motion": "Gd 47%, S 33%"}, {"frequency_cm-1": 31, "symmetry": "A", "allowed_in": "Raman", "gruneisen_parameter": null, "slope_cm-1_per_GPa": null, "kinetic_energy_and_motion": "Cs 99%"}, {"frequency_cm-1": 38, "symmetry": "B3", "allowed_in": "Raman and infrared", "gruneisen_parameter": null, "slope_cm-1_per_GPa": null, "kinetic_energy_and_motion": "Cs 69%, Gd 18%"}, {"frequency_cm-1": 40, "symmetry": "B2", "allowed_in": "Raman and infrared", "gruneisen_parameter": null, "slope_cm-1_per_GPa": null, "kinetic_energy_and_motion": "Cs 99%"}, {"frequency_cm-1": 41, "symmetry": "B1", "allowed_in": "Raman and infrared", "gruneisen_parameter": null, "slope_cm-1_per_GPa": null, "kinetic_energy_and_motion": "Cs 99%"}, {"frequency_cm-1": 43, "symmetry": "B1", "allowed_in": "Raman and infrared", "gruneisen_parameter": null, "slope_cm-1_per_GPa": null, "kinetic_energy_and_motion": "Cs 91%"}, {"frequency_cm-1": 50, "symmetry": "B3", "allowed_in": "Raman and infrared", "gruneisen_parameter": null, "slope_cm-1_per_GPa": null, "kinetic_energy_and_motion": "Gd 49%, S 30%, Cs 15%"}, {"frequency_cm-1": 55, "symmetry": "B2", "allowed_in": "Raman and infrared", "gruneisen_parameter": 1.7, "slope_cm-1_per_GPa": 3.4, "kinetic_energy_and_motion": "Cs 63%, Gd 25%"}, {"frequency_cm-1": 55, "symmetry": "B3", "allowed_in": "Raman and infrared", "gruneisen_parameter": 1.2, "slope_cm-1_per_GPa": 2.4, "kinetic_energy_and_motion": "Cs 80%"}, {"frequency_cm-1": 58, "symmetry": "A", "allowed_in": "Raman", "gruneisen_parameter": 1.3, "slope_cm-1_per_GPa": 2.7, "kinetic_energy_and_motion": "Cs 79%"}, {"frequency_cm-1": 66, "symmetry": "A", "allowed_in": "Raman", "gruneisen_parameter": 2.4, "slope_cm-1_per_GPa": 5.9, "kinetic_energy_and_motion": "Cs 93%"}, {"frequency_cm-1": 70, "symmetry": "B3", "allowed_in": "Raman and infrared", "gruneisen_parameter": 2.8, "slope_cm-1_per_GPa": 7.3, "kinetic_energy_and_motion": "Cs 94%"}, {"frequency_cm-1": 80, "symmetry": "B2", "allowed_in": "Raman and infrared", "gruneisen_parameter": 1.1, "slope_cm-1_per_GPa": 3.1, "kinetic_energy_and_motion": "Cs 44%, Gd 40%"}, {"frequency_cm-1": 82, "symmetry": "A", "allowed_in": "Raman", "gruneisen_parameter": 0.6, "slope_cm-1_per_GPa": 1.9, "kinetic_energy_and_motion": "Gd 80%, S 17%"}, {"frequency_cm-1": 84, "symmetry": "B2", "allowed_in": "Raman and infrared", "gruneisen_parameter": 1.6, "slope_cm-1_per_GPa": 4.9, "kinetic_energy_and_motion": "Cs 49%, Gd 43%"}, {"frequency_cm-1": 86, "symmetry": "B1", "allowed_in": "Raman and infrared", "gruneisen_parameter": 2.7, "slope_cm-1_per_GPa": 8.5, "kinetic_energy_and_motion": "Cs 62%, Gd 26%"}, {"frequency_cm-1": 88, "symmetry": "A", "allowed_in": "Raman", "gruneisen_parameter": 0.5, "slope_cm-1_per_GPa": 1.7, "kinetic_energy_and_motion": "Gd 73%, S 21%"}, {"frequency_cm-1": 88, "symmetry": "B2", "allowed_in": "Raman and infrared", "gruneisen_parameter": 0.6, "slope_cm-1_per_GPa": 1.9, "kinetic_energy_and_motion": "Gd 70%, S 20%"}, {"frequency_cm-1": 88, "symmetry": "B1", "allowed_in": "Raman and infrared", "gruneisen_parameter": 0.6, "slope_cm-1_per_GPa": 2.0, "kinetic_energy_and_motion": "Gd 82%"}, {"frequency_cm-1": 88, "symmetry": "B3", "allowed_in": "Raman and infrared", "gruneisen_parameter": 0.5, "slope_cm-1_per_GPa": 1.4, "kinetic_energy_and_motion": "Gd 86%"}, {"frequency_cm-1": 100, "symmetry": "B2", "allowed_in": "Raman and infrared", "gruneisen_parameter": 0.2, "slope_cm-1_per_GPa": 0.9, "kinetic_energy_and_motion": "S 67%, Gd 24%; stretches Gd–S"}, {"frequency_cm-1": 101, "symmetry": "A", "allowed_in": "Raman", "gruneisen_parameter": 0.3, "slope_cm-1_per_GPa": 1.1, "kinetic_energy_and_motion": "S 66%, Gd 23%; stretches Gd–S"}, {"frequency_cm-1": 126, "symmetry": "B3", "allowed_in": "Raman and infrared", "gruneisen_parameter": 1.2, "slope_cm-1_per_GPa": 5.6, "kinetic_energy_and_motion": "S 67%, Si 21%; shifts SiS₄ groups"}, {"frequency_cm-1": 126, "symmetry": "B1", "allowed_in": "Raman and infrared", "gruneisen_parameter": 1.2, "slope_cm-1_per_GPa": 5.5, "kinetic_energy_and_motion": "S 67%, Si 22%; shifts SiS₄ groups"}, {"frequency_cm-1": 135, "symmetry": "B2", "allowed_in": "Raman and infrared", "gruneisen_parameter": 1.6, "slope_cm-1_per_GPa": 7.7, "kinetic_energy_and_motion": "S 81%"}, {"frequency_cm-1": 135, "symmetry": "A", "allowed_in": "Raman", "gruneisen_parameter": 1.7, "slope_cm-1_per_GPa": 8.4, "kinetic_energy_and_motion": "S 82%"}, {"frequency_cm-1": 145, "symmetry": "A", "allowed_in": "Raman", "gruneisen_parameter": 1.0, "slope_cm-1_per_GPa": 5.6, "kinetic_energy_and_motion": "S 73%, Gd 17%; stretches Gd–S"}, {"frequency_cm-1": 146, "symmetry": "B2", "allowed_in": "Raman and infrared", "gruneisen_parameter": 1.1, "slope_cm-1_per_GPa": 5.7, "kinetic_energy_and_motion": "S 74%, Gd 17%"}, {"frequency_cm-1": 147, "symmetry": "B1", "allowed_in": "Raman and infrared", "gruneisen_parameter": 0.8, "slope_cm-1_per_GPa": 4.4, "kinetic_energy_and_motion": "S 65%, Gd 26%"}, {"frequency_cm-1": 147, "symmetry": "B3", "allowed_in": "Raman and infrared", "gruneisen_parameter": 0.9, "slope_cm-1_per_GPa": 4.8, "kinetic_energy_and_motion": "S 79%, Gd 16%; turns SiS₄ groups"}, {"frequency_cm-1": 151, "symmetry": "B1", "allowed_in": "Raman and infrared", "gruneisen_parameter": 1.0, "slope_cm-1_per_GPa": 5.6, "kinetic_energy_and_motion": "S 69%, Gd 18%"}, {"frequency_cm-1": 151, "symmetry": "B3", "allowed_in": "Raman and infrared", "gruneisen_parameter": 1.0, "slope_cm-1_per_GPa": 5.6, "kinetic_energy_and_motion": "S 77%, Gd 18%; stretches Gd–S"}, {"frequency_cm-1": 153, "symmetry": "B1", "allowed_in": "Raman and infrared", "gruneisen_parameter": 1.2, "slope_cm-1_per_GPa": 6.6, "kinetic_energy_and_motion": "S 84%; turns SiS₄ groups"}, {"frequency_cm-1": 154, "symmetry": "A", "allowed_in": "Raman", "gruneisen_parameter": 0.8, "slope_cm-1_per_GPa": 4.3, "kinetic_energy_and_motion": "S 72%, Si 19%"}, {"frequency_cm-1": 154, "symmetry": "B2", "allowed_in": "Raman and infrared", "gruneisen_parameter": 0.7, "slope_cm-1_per_GPa": 4.0, "kinetic_energy_and_motion": "S 73%, Si 18%"}, {"frequency_cm-1": 156, "symmetry": "B3", "allowed_in": "Raman and infrared", "gruneisen_parameter": 1.1, "slope_cm-1_per_GPa": 6.0, "kinetic_energy_and_motion": "S 74%; turns SiS₄ groups"}, {"frequency_cm-1": 166, "symmetry": "B1", "allowed_in": "Raman and infrared", "gruneisen_parameter": 0.9, "slope_cm-1_per_GPa": 5.7, "kinetic_energy_and_motion": "S 57%, Gd 28%; stretches Gd–S"}, {"frequency_cm-1": 171, "symmetry": "B3", "allowed_in": "Raman and infrared", "gruneisen_parameter": 0.78, "slope_cm-1_per_GPa": 4.9, "kinetic_energy_and_motion": "S 46%, Gd 30%, Si 24%"}, {"frequency_cm-1": 174, "symmetry": "A", "allowed_in": "Raman", "gruneisen_parameter": 0.86, "slope_cm-1_per_GPa": 5.5, "kinetic_energy_and_motion": "S 71%, Gd 17%; stretches Gd–S"}, {"frequency_cm-1": 174, "symmetry": "B2", "allowed_in": "Raman and infrared", "gruneisen_parameter": 0.85, "slope_cm-1_per_GPa": 5.5, "kinetic_energy_and_motion": "S 71%, Gd 17%; stretches Gd–S"}, {"frequency_cm-1": 185, "symmetry": "A", "allowed_in": "Raman", "gruneisen_parameter": 1.05, "slope_cm-1_per_GPa": 7.2, "kinetic_energy_and_motion": "S 88%; turns SiS₄ groups"}, {"frequency_cm-1": 186, "symmetry": "B2", "allowed_in": "Raman and infrared", "gruneisen_parameter": 1.07, "slope_cm-1_per_GPa": 7.3, "kinetic_energy_and_motion": "S 89%; turns SiS₄ groups"}, {"frequency_cm-1": 189, "symmetry": "B3", "allowed_in": "Raman and infrared", "gruneisen_parameter": 0.8, "slope_cm-1_per_GPa": 5.6, "kinetic_energy_and_motion": "S 99%; turns SiS₄ groups"}, {"frequency_cm-1": 189, "symmetry": "B1", "allowed_in": "Raman and infrared", "gruneisen_parameter": 0.83, "slope_cm-1_per_GPa": 5.8, "kinetic_energy_and_motion": "S 99%; turns SiS₄ groups"}, {"frequency_cm-1": 204, "symmetry": "A", "allowed_in": "Raman", "gruneisen_parameter": 0.77, "slope_cm-1_per_GPa": 5.8, "kinetic_energy_and_motion": "S 94%; bends SiS₄ groups"}, {"frequency_cm-1": 205, "symmetry": "B2", "allowed_in": "Raman and infrared", "gruneisen_parameter": 0.73, "slope_cm-1_per_GPa": 5.5, "kinetic_energy_and_motion": "S 94%; bends SiS₄ groups"}, {"frequency_cm-1": 221, "symmetry": "B1", "allowed_in": "Raman and infrared", "gruneisen_parameter": 0.68, "slope_cm-1_per_GPa": 5.6, "kinetic_energy_and_motion": "S 96%; bends SiS₄ groups"}, {"frequency_cm-1": 221, "symmetry": "B3", "allowed_in": "Raman and infrared", "gruneisen_parameter": 0.7, "slope_cm-1_per_GPa": 5.7, "kinetic_energy_and_motion": "S 96%; bends SiS₄ groups"}, {"frequency_cm-1": 227, "symmetry": "A", "allowed_in": "Raman", "gruneisen_parameter": 0.23, "slope_cm-1_per_GPa": 1.9, "kinetic_energy_and_motion": "S 90%; bends SiS₄ groups"}, {"frequency_cm-1": 227, "symmetry": "B2", "allowed_in": "Raman and infrared", "gruneisen_parameter": 0.24, "slope_cm-1_per_GPa": 2.0, "kinetic_energy_and_motion": "S 90%; bends SiS₄ groups"}, {"frequency_cm-1": 238, "symmetry": "B3", "allowed_in": "Raman and infrared", "gruneisen_parameter": 0.18, "slope_cm-1_per_GPa": 1.6, "kinetic_energy_and_motion": "S 89%; bends SiS₄ groups"}, {"frequency_cm-1": 239, "symmetry": "B1", "allowed_in": "Raman and infrared", "gruneisen_parameter": 0.19, "slope_cm-1_per_GPa": 1.7, "kinetic_energy_and_motion": "S 89%; bends SiS₄ groups"}, {"frequency_cm-1": 249, "symmetry": "A", "allowed_in": "Raman", "gruneisen_parameter": 0.4, "slope_cm-1_per_GPa": 3.7, "kinetic_energy_and_motion": "S 93%; bends SiS₄ groups"}, {"frequency_cm-1": 249, "symmetry": "B2", "allowed_in": "Raman and infrared", "gruneisen_parameter": 0.39, "slope_cm-1_per_GPa": 3.6, "kinetic_energy_and_motion": "S 93%; bends SiS₄ groups"}, {"frequency_cm-1": 261, "symmetry": "B1", "allowed_in": "Raman and infrared", "gruneisen_parameter": 0.38, "slope_cm-1_per_GPa": 3.6, "kinetic_energy_and_motion": "S 91%; bends SiS₄ groups"}, {"frequency_cm-1": 265, "symmetry": "B3", "allowed_in": "Raman and infrared", "gruneisen_parameter": 0.4, "slope_cm-1_per_GPa": 3.9, "kinetic_energy_and_motion": "S 93%; bends SiS₄ groups"}, {"frequency_cm-1": 272, "symmetry": "A", "allowed_in": "Raman", "gruneisen_parameter": 0.38, "slope_cm-1_per_GPa": 3.8, "kinetic_energy_and_motion": "S 90%; bends SiS₄ groups"}, {"frequency_cm-1": 273, "symmetry": "B2", "allowed_in": "Raman and infrared", "gruneisen_parameter": 0.39, "slope_cm-1_per_GPa": 3.9, "kinetic_energy_and_motion": "S 90%; bends SiS₄ groups"}, {"frequency_cm-1": 275, "symmetry": "B1", "allowed_in": "Raman and infrared", "gruneisen_parameter": 0.32, "slope_cm-1_per_GPa": 3.3, "kinetic_energy_and_motion": "S 90%; bends SiS₄ groups"}, {"frequency_cm-1": 275, "symmetry": "B3", "allowed_in": "Raman and infrared", "gruneisen_parameter": 0.32, "slope_cm-1_per_GPa": 3.3, "kinetic_energy_and_motion": "S 89%; bends SiS₄ groups"}, {"frequency_cm-1": 290, "symmetry": "A", "allowed_in": "Raman", "gruneisen_parameter": 0.39, "slope_cm-1_per_GPa": 4.2, "kinetic_energy_and_motion": "S 90%; bends SiS₄ groups"}, {"frequency_cm-1": 291, "symmetry": "B2", "allowed_in": "Raman and infrared", "gruneisen_parameter": 0.41, "slope_cm-1_per_GPa": 4.5, "kinetic_energy_and_motion": "S 90%; bends SiS₄ groups"}, {"frequency_cm-1": 294, "symmetry": "B1", "allowed_in": "Raman and infrared", "gruneisen_parameter": 0.41, "slope_cm-1_per_GPa": 4.5, "kinetic_energy_and_motion": "S 88%; bends SiS₄ groups"}, {"frequency_cm-1": 297, "symmetry": "B3", "allowed_in": "Raman and infrared", "gruneisen_parameter": 0.43, "slope_cm-1_per_GPa": 4.7, "kinetic_energy_and_motion": "S 89%; bends SiS₄ groups"}, {"frequency_cm-1": 405, "symmetry": "A", "allowed_in": "Raman", "gruneisen_parameter": 0.35, "slope_cm-1_per_GPa": 5.3, "kinetic_energy_and_motion": "S 100%; stretches Si–S symmetrically"}, {"frequency_cm-1": 405, "symmetry": "B2", "allowed_in": "Raman and infrared", "gruneisen_parameter": 0.35, "slope_cm-1_per_GPa": 5.3, "kinetic_energy_and_motion": "S 100%; stretches Si–S symmetrically"}, {"frequency_cm-1": 407, "symmetry": "B1", "allowed_in": "Raman and infrared", "gruneisen_parameter": 0.33, "slope_cm-1_per_GPa": 5.0, "kinetic_energy_and_motion": "S 100%; stretches Si–S symmetrically"}, {"frequency_cm-1": 407, "symmetry": "B3", "allowed_in": "Raman and infrared", "gruneisen_parameter": 0.33, "slope_cm-1_per_GPa": 5.0, "kinetic_energy_and_motion": "S 100%; stretches Si–S symmetrically"}, {"frequency_cm-1": 500, "symmetry": "A", "allowed_in": "Raman", "gruneisen_parameter": 0.26, "slope_cm-1_per_GPa": 4.7, "kinetic_energy_and_motion": "Si 61%, S 39%; stretches Si–S antisymmetrically"}, {"frequency_cm-1": 500, "symmetry": "B2", "allowed_in": "Raman and infrared", "gruneisen_parameter": 0.26, "slope_cm-1_per_GPa": 4.8, "kinetic_energy_and_motion": "Si 61%, S 39%; stretches Si–S antisymmetrically"}, {"frequency_cm-1": 503, "symmetry": "B1", "allowed_in": "Raman and infrared", "gruneisen_parameter": 0.24, "slope_cm-1_per_GPa": 4.4, "kinetic_energy_and_motion": "Si 61%, S 39%; stretches Si–S antisymmetrically"}, {"frequency_cm-1": 503, "symmetry": "B3", "allowed_in": "Raman and infrared", "gruneisen_parameter": 0.23, "slope_cm-1_per_GPa": 4.3, "kinetic_energy_and_motion": "Si 61%, S 39%; stretches Si–S antisymmetrically"}, {"frequency_cm-1": 533, "symmetry": "A", "allowed_in": "Raman", "gruneisen_parameter": 0.18, "slope_cm-1_per_GPa": 3.5, "kinetic_energy_and_motion": "Si 63%, S 36%; stretches Si–S antisymmetrically"}, {"frequency_cm-1": 533, "symmetry": "B2", "allowed_in": "Raman and infrared", "gruneisen_parameter": 0.19, "slope_cm-1_per_GPa": 3.8, "kinetic_energy_and_motion": "Si 63%, S 36%; stretches Si–S antisymmetrically"}, {"frequency_cm-1": 540, "symmetry": "B1", "allowed_in": "Raman and infrared", "gruneisen_parameter": 0.21, "slope_cm-1_per_GPa": 4.2, "kinetic_energy_and_motion": "Si 62%, S 37%; stretches Si–S antisymmetrically"}, {"frequency_cm-1": 544, "symmetry": "B3", "allowed_in": "Raman and infrared", "gruneisen_parameter": 0.23, "slope_cm-1_per_GPa": 4.6, "kinetic_energy_and_motion": "Si 63%, S 36%; stretches Si–S antisymmetrically"}, {"frequency_cm-1": 561, "symmetry": "A", "allowed_in": "Raman", "gruneisen_parameter": 0.4, "slope_cm-1_per_GPa": 8.4, "kinetic_energy_and_motion": "Si 66%, S 34%; stretches Si–S antisymmetrically"}, {"frequency_cm-1": 563, "symmetry": "B1", "allowed_in": "Raman and infrared", "gruneisen_parameter": 0.43, "slope_cm-1_per_GPa": 9.0, "kinetic_energy_and_motion": "Si 66%, S 34%; stretches Si–S antisymmetrically"}, {"frequency_cm-1": 566, "symmetry": "B2", "allowed_in": "Raman and infrared", "gruneisen_parameter": 0.42, "slope_cm-1_per_GPa": 8.8, "kinetic_energy_and_motion": "Si 66%, S 34%; stretches Si–S antisymmetrically"}, {"frequency_cm-1": 569, "symmetry": "B3", "allowed_in": "Raman and infrared", "gruneisen_parameter": 0.4, "slope_cm-1_per_GPa": 8.5, "kinetic_energy_and_motion": "Si 64%, S 36%; stretches Si–S antisymmetrically"}], "bulk_modulus_GPa": 27, "percent_change_of_axes_for_1_percent_of_volume": {"a": 0.36, "b": 0.24, "c": 0.4}}, "structure": {"cell": {"a": 6.348, "b": 6.689, "c": 17.59}, "sites": [["Cs", "4a", -0.0025, 0.01, 0.032], ["Gd", "4a", 0.2076, 0.5178, 0.7279], ["Si", "4a", 0.2106, 0.0193, 0.3343], ["S", "4a", 0.0531, 0.515, 0.0939], ["S", "4a", 0.0682, 0.748, 0.8553], ["S", "4a", 0.1052, 0.2457, 0.8465], ["S", "4a", 0.1134, 0.0696, 0.2205]], "relaxed_in": "r²SCAN+rVV10", "starting_structure": "a measured one from the Crystallography Open Database"}, "ground_state": {"method": "r²SCAN+rVV10", "program": "dft", "energy_above_hull_meV_per_atom": 0, "magnetic_order": "antiferromagnetic", "kind_of_order_is_decided_in_this_method": false}, "notes_on_the_results": {"notes": ["A separate calculation of its harmonic spectrum, by frozen waves, found no imaginary mode at its own wavevectors.", "The remaining notes are on the crystal's structure and ground state.", "Learned potentials relaxed some other structures of this formula and put them higher, and DFT didn't calculate them, so one may still be lower.", "The magnetic order is undecided, since the lowest states are too close to rank with confidence.", "The gap depends on the order: in r²SCAN+rVV10 and on the same k-points, another state, with a net moment of 3.5 μB per formula unit, has a gap that is 0.07 eV narrower."]}, "run_times": {"this_property": ["r²SCAN+rVV10 relaxation in a fixed cell, 8 runs (28 atoms, 60 k-points, spin-polarised): from 1.7 min (3 steps) to 2.8 min (5 steps) on 16 vCPUs (AMD EPYC), summing to 17 min.", "r²SCAN+rVV10 finite-difference Γ-point phonons with their ground state, 3 runs (28 atoms, 12 k-points, spin-polarised): 25 to 31 min each on 16 vCPUs (Intel Xeon), summing to 81 min.", "Together these used 26 vCPU-hours."]}}